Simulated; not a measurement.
{"material": "amorphous SiO₂/largely crystalline HfO₂ with an oxide layer of 50% Cs and 50% Sc", "family": "dipole layers between amorphous silica and largely crystalline hafnia", "design": {"dopant": "Cs", "codopant": "Sc", "share": 50}, "added_cations_1e14_per_cm2": {"Cs": 3.63, "Sc": 3.63}, "method": "Learned potentials made this structure. NEP89 quenched the two films, and PET-MAD relaxed them, and then, with every mass set to 25 u, melted the middle of the stack at 5000 K, held it at 3200 K for 4.5 ps, cooled it to 1400 K in 9 ps and then to 100 K, and relaxed it. r²SCAN at 500 eV (PAW, Γ point, dipole correction) then relaxed it for up to 12 steps, towards 0.12 eV/Å. Atoms tagged 0 stayed where the potentials put them, and those tagged 2 moved as one body. The undoped stacks' and crystalline oxides' values were calculated beforehand in the DFT code, with the same PAW files. A threshold shift is the vacuum step of a blank, which is the same stack with a layer of HfO₂, less this stack's.", "check_against_measurements": "This method missed its check: for six elements, differences between mean shifts were 0.32 V off, where 0.25 was allowed and predicting no change gives 0.44. That supports a large change's direction, and not its size. The other quantities are unchecked. No measured shift was compared for Cs. Measured with Sc alone, in other stacks: −0.05 V for a whole film of its oxide, with fixed charge taken out (Adachi et al., ECS Transactions 11(4), 157, 2007).", "limits": "There is no silicon channel, gate metal or fixed charge, and the layer was put at the interface by hand. The potentials have no explicit long-range electrostatics. PET-MAD's energies favour large dipoles more than r²SCAN's do, so it probably exaggerates differences between layers. The slab's free faces can set its gap. The melt's height is fixed by an assumed volume for each oxide, which the added thickness mostly repeats.", "note": "This is one small glass. Its step scatters from glass to glass by 0.6 to 1.2 V, depending on the layer, so only the mean of many is a prediction. A state's shares are as the DFT code divides it among the atoms, and another division would give other shares.", "zero_of_the_shifts": "The blank only adds HfO₂ to HfO₂, which should shift nothing, yet its vacuum step lies 0.26 ± 0.05 V from that of the stack with no layer, for an unknown cause. So the zero of these shifts is unsure by about that much, and those from the blank were mostly more negative than the measured ones.", "threshold_shift_of_all_cells_V": {"mean": -1.004, "standard_error": 0.094, "cells": 127, "mean_from_the_stack_with_no_layer": -0.738}, "r2SCAN": {"vacuum_step_hafnia_less_silica_eV": -0.411, "slab_gap_eV": 4.111, "highest_filled_state_shares": {"Si": 0.0, "O": 0.96, "Hf": 0.04, "Sc": 0.0, "Cs": 0.0}, "lowest_empty_state_shares": {"Si": 0.16, "O": 0.62, "Hf": 0.03, "Sc": 0.05, "Cs": 0.14}, "threshold_shift_V": -1.283, "largest_force_left_eV_per_angstrom": 0.105, "dopants": {"Cs": {"effective_coordination_number": 6.17, "oxygen_bond_angstrom": 3.065, "share_of_its_oxygens_on_Si": 0.69, "share_of_its_oxygens_on_Hf": 0.35}, "Sc": {"effective_coordination_number": 4.98, "oxygen_bond_angstrom": 2.068, "share_of_its_oxygens_on_Si": 0.53, "share_of_its_oxygens_on_Hf": 0.53}}, "Si_O_Si_bridges": 41, "oxygens_on_one_Si": 14, "O_O_bonds": 0}, "structure_from_the_learned_potentials": {"cell_angstrom": [10.5, 10.5, 30.0], "elements": "Si O O O O O Si O O O O O Si Si O Si O O O Si O O O Si O Si Si Si O O Si Si O Si Si Si O O O Si Si O Si O O Si O O O O O Si O Si O O O O Si O Si O Si O O O O O O O O O O O O O O O Hf Hf O O O O O Hf Hf Hf Hf O O O O O O O Hf O Hf Hf O Hf O Hf Hf O O O O O Hf O O O O O O Hf O O O Hf O O Hf Hf O Hf O O Hf O Hf Hf O Hf O O O O O O Hf Hf Sc Sc O O Cs O O O O Sc Cs Sc O O Cs Cs", "tags": "1101111100111111100001001000011101100010000010000010101010100010111001111112221212212121112122112122222122211121121221121211111222122122111222111111111111111111", "positions_angstrom": [[0.481, 3.731, 10.728], [2.089, 3.137, 14.586], [5.498, 1.942, 7.964], [5.394, 7.412, 11.968], [6.913, 4.113, 10.983], [6.048, 8.694, 9.607], [2.069, 6.183, 9.589], [3.063, 4.531, 16.768], [8.62, 5.064, 6.864], [3.021, 6.167, 8.17], [7.625, 3.402, 13.331], [5.445, 2.192, 12.067], [5.753, 8.838, 11.212], [6.282, 3.581, 12.406], [2.878, 1.393, 12.585], [6.294, 1.413, 15.882], [8.002, 6.388, 11.825], [2.45, 4.68, 5.961], [6.457, 4.384, 8.193], [3.416, 8.642, 6.425], [3.221, 0.674, 7.604], [8.295, 5.78, 9.376], [1.993, 8.897, 7.221], [6.089, 3.212, 7.142], [5.996, 3.046, 15.845], [8.752, 9.887, 7.486], [2.376, 6.126, 6.656], [6.188, 8.374, 7.976], [5.011, 3.895, 6.138], [3.797, 1.561, 10.084], [1.609, 2.372, 13.2], [4.216, 1.222, 11.629], [9.232, 0.253, 6.187], [8.189, 5.132, 10.847], [2.054, 3.395, 16.223], [0.744, 7.982, 7.748], [3.233, 3.182, 7.957], [9.786, 8.64, 7.659], [0.974, 7.444, 9.259], [7.53, 5.58, 7.98], [8.826, 3.444, 6.765], [0.48, 1.343, 7.804], [0.002, 1.269, 6.245], [3.533, 9.895, 5.395], [2.738, 6.575, 10.935], [3.462, 3.5, 6.357], [7.404, 2.807, 6.294], [4.726, 8.61, 7.358], [8.807, 0.345, 8.806], [3.287, 2.171, 5.451], [7.106, 6.827, 14.167], [3.953, 1.818, 8.506], [0.613, 4.062, 16.711], [2.821, 0.724, 5.998], [1.202, 4.725, 9.67], [9.991, 2.781, 5.838], [8.651, 4.069, 15.828], [9.069, 2.975, 8.307], [6.942, 7.288, 12.665], [6.768, 6.92, 7.558], [9.789, 1.638, 8.864], [0.836, 6.633, 6.818], [9.645, 3.376, 16.933], [7.237, 9.408, 7.312], [4.796, 10.149, 11.562], [0.026, 2.167, 10.222], [1.462, 3.502, 12.006], [3.229, 7.18, 5.744], [1.272, 0.677, 5.484], [9.566, 4.365, 11.212], [5.452, 4.616, 13.275], [7.191, 8.87, 12.087], [0.71, 5.654, 19.813], [8.895, 5.286, 20.929], [1.479, 0.482, 20.206], [10.12, 5.323, 24.556], [2.062, 5.329, 24.595], [7.63, 3.581, 22.787], [2.556, 1.666, 19.042], [0.914, 0.074, 24.176], [4.864, 0.66, 15.705], [10.157, 3.573, 22.599], [2.064, 8.823, 24.595], [5.574, 5.706, 16.2], [4.864, 5.335, 24.537], [10.118, 10.398, 20.502], [3.495, 8.828, 23.061], [10.161, 3.795, 20.374], [2.688, 5.157, 19.17], [3.806, 9.039, 20.894], [4.866, 1.834, 24.539], [8.872, 8.855, 21.016], [10.156, 7.075, 22.599], [4.905, 7.08, 22.579], [0.729, 8.55, 20.226], [6.472, 3.462, 18.905], [8.748, 5.331, 23.083], [2.835, 7.214, 18.568], [8.747, 1.831, 23.083], [0.915, 7.076, 24.178], [7.633, 7.083, 22.788], [6.155, 0.083, 24.171], [4.864, 8.832, 24.535], [3.146, 10.238, 16.264], [0.916, 3.575, 24.178], [2.376, 0.075, 22.777], [4.904, 3.578, 22.582], [3.947, 0.091, 18.771], [1.698, 9.999, 17.779], [3.568, 4.984, 20.907], [6.157, 3.582, 24.17], [8.892, 7.553, 18.654], [6.874, 10.263, 19.581], [7.304, 5.333, 24.6], [3.792, 1.804, 20.859], [2.379, 3.578, 22.78], [10.12, 8.831, 24.555], [7.914, 9.171, 18.038], [1.524, 10.26, 15.195], [2.066, 1.824, 24.595], [9.218, 3.318, 18.511], [6.157, 7.083, 24.167], [6.164, 8.315, 17.715], [3.647, 8.354, 16.14], [2.457, 8.984, 19.413], [4.723, 7.136, 17.323], [3.863, 3.255, 18.841], [3.496, 1.828, 23.063], [7.307, 1.834, 24.605], [7.629, 0.084, 22.789], [5.081, 3.478, 20.455], [7.304, 8.834, 24.601], [3.495, 5.33, 23.063], [5.13, 0.101, 20.493], [2.376, 7.078, 22.776], [8.747, 8.834, 23.082], [9.303, 0.244, 18.694], [1.427, 3.283, 19.576], [9.159, 1.893, 20.796], [4.903, 0.081, 22.582], [10.124, 1.825, 24.552], [10.155, 0.071, 22.596], [9.78, 7.081, 20.347], [7.614, 1.746, 19.176], [5.139, 4.066, 17.39], [8.904, 2.329, 14.486], [6.302, 1.851, 20.769], [0.126, 1.761, 13.418], [3.191, 6.131, 13.657], [6.98, 1.08, 17.346], [9.81, 1.885, 16.306], [9.055, 9.336, 16.418], [4.727, 5.6, 18.679], [0.067, 0.026, 16.61], [8.186, 0.862, 11.706], [6.75, 4.861, 14.843], [2.292, 1.955, 16.972], [7.427, 1.085, 14.752], [1.428, 9.093, 11.797], [10.133, 6.842, 15.818]]}, "structure_after_r2SCAN": {"cell_angstrom": [10.5, 10.5, 30.0], "elements": "Si O O O O O Si O O O O O Si Si O Si O O O Si O O O Si O Si Si Si O O Si Si O Si Si Si O O O Si Si O Si O O Si O O O O O Si O Si O O O O Si O Si O Si O O O O O O O O O O O O O O O Hf Hf O O O O O Hf Hf Hf Hf O O O O O O O Hf O Hf Hf O Hf O Hf Hf O O O O O Hf O O O O O O Hf O O O Hf O O Hf Hf O Hf O O Hf O Hf Hf O Hf O O O O O O Hf Hf Sc Sc O O Cs O O O O Sc Cs Sc O O Cs Cs", "tags": "1101111100111111100001001000011101100010000010000010101010100010111001111112221212212121112122112122222122211121121221121211111222122122111222111111111111111111", "positions_angstrom": [[0.578, 3.678, 10.718], [2.29, 2.88, 14.507], [5.498, 1.942, 7.964], [5.358, 7.191, 11.856], [7.148, 3.831, 10.837], [6.083, 8.614, 9.597], [2.07, 6.15, 9.578], [3.268, 4.135, 16.735], [8.62, 5.064, 6.864], [3.021, 6.167, 8.17], [7.846, 3.083, 13.173], [5.672, 1.887, 11.927], [5.731, 8.65, 11.19], [6.518, 3.272, 12.248], [3.031, 1.25, 12.522], [6.499, 1.042, 15.696], [7.949, 6.182, 11.82], [2.45, 4.68, 5.961], [6.457, 4.384, 8.193], [3.416, 8.642, 6.425], [3.221, 0.674, 7.604], [8.334, 5.746, 9.359], [1.993, 8.897, 7.221], [6.089, 3.212, 7.142], [6.215, 2.675, 15.636], [8.752, 9.887, 7.486], [2.376, 6.126, 6.656], [6.188, 8.374, 7.976], [5.011, 3.895, 6.138], [3.852, 1.489, 10.063], [1.766, 2.189, 13.111], [4.335, 1.045, 11.557], [9.232, 0.253, 6.187], [8.286, 5.006, 10.793], [2.267, 3.009, 16.152], [0.744, 7.982, 7.748], [3.233, 3.182, 7.957], [9.786, 8.64, 7.659], [0.974, 7.408, 9.249], [7.53, 5.58, 7.98], [8.826, 3.444, 6.765], [0.48, 1.343, 7.804], [0.002, 1.269, 6.245], [3.533, 9.895, 5.395], [2.739, 6.507, 10.932], [3.462, 3.5, 6.357], [7.404, 2.807, 6.294], [4.726, 8.61, 7.358], [8.807, 0.345, 8.806], [3.287, 2.171, 5.451], [7.002, 6.607, 14.131], [3.953, 1.818, 8.506], [0.83, 3.662, 16.626], [2.821, 0.724, 5.998], [1.279, 4.655, 9.629], [9.991, 2.781, 5.838], [8.867, 3.724, 15.703], [9.069, 2.975, 8.307], [6.868, 7.066, 12.637], [6.768, 6.92, 7.558], [9.789, 1.638, 8.864], [0.836, 6.633, 6.818], [9.85, 3.003, 16.792], [7.237, 9.408, 7.312], [4.757, 9.941, 11.497], [0.039, 2.15, 10.213], [1.584, 3.372, 11.965], [3.229, 7.18, 5.744], [1.272, 0.677, 5.484], [9.73, 4.418, 11.218], [5.683, 4.325, 13.09], [7.12, 8.659, 12.113], [0.984, 5.222, 19.6], [9.193, 4.83, 20.748], [1.745, 0.028, 19.961], [10.43, 4.861, 24.363], [2.373, 4.866, 24.402], [7.941, 3.118, 22.594], [2.866, 1.275, 18.917], [1.225, -0.389, 23.983], [5.08, 0.27, 15.529], [10.467, 3.11, 22.406], [2.374, 8.36, 24.402], [5.734, 5.269, 16.021], [5.174, 4.872, 24.344], [10.387, 9.951, 20.315], [3.805, 8.365, 22.868], [10.448, 3.35, 20.202], [2.981, 4.733, 18.995], [4.091, 8.584, 20.683], [5.176, 1.372, 24.346], [9.143, 8.409, 20.813], [10.467, 6.612, 22.406], [5.216, 6.617, 22.385], [1.004, 8.104, 20.063], [6.791, 3.079, 18.766], [9.058, 4.868, 22.89], [3.068, 6.78, 18.364], [9.057, 1.368, 22.89], [1.225, 6.613, 23.984], [7.943, 6.62, 22.594], [6.466, -0.38, 23.978], [5.175, 8.37, 24.342], [3.375, 9.814, 16.097], [1.226, 3.112, 23.985], [2.687, -0.388, 22.584], [5.215, 3.116, 22.389], [4.172, -0.353, 18.552], [1.903, 9.432, 17.54], [3.877, 4.53, 20.725], [6.467, 3.119, 23.977], [9.184, 7.076, 18.472], [7.127, 9.796, 19.342], [7.615, 4.87, 24.407], [4.077, 1.347, 20.678], [2.689, 3.116, 22.587], [10.43, 8.369, 24.362], [8.206, 8.677, 17.843], [1.776, 9.894, 14.999], [2.376, 1.362, 24.402], [9.468, 2.892, 18.371], [6.467, 6.62, 23.974], [6.452, 7.866, 17.455], [3.859, 7.926, 15.931], [2.709, 8.554, 19.224], [4.965, 6.726, 17.134], [4.203, 2.815, 18.671], [3.806, 1.365, 22.87], [7.617, 1.372, 24.412], [7.939, -0.378, 22.596], [5.4, 3.052, 20.288], [7.614, 8.371, 24.408], [3.805, 4.867, 22.87], [5.4, -0.362, 20.284], [2.686, 6.615, 22.583], [9.057, 8.371, 22.888], [9.562, -0.204, 18.493], [1.73, 2.873, 19.419], [9.448, 1.434, 20.612], [5.214, -0.382, 22.389], [10.434, 1.362, 24.358], [10.465, -0.391, 22.403], [10.062, 6.629, 20.182], [7.885, 1.296, 18.984], [5.458, 3.661, 17.26], [9.073, 2.013, 14.374], [6.574, 1.378, 20.555], [0.318, 1.519, 13.306], [3.362, 5.74, 13.553], [7.192, 0.746, 17.16], [10.005, 1.515, 16.152], [9.357, 8.879, 16.238], [5.013, 5.216, 18.51], [0.295, -0.352, 16.454], [8.513, 0.382, 11.733], [6.972, 4.576, 14.676], [2.502, 1.54, 16.843], [7.637, 0.712, 14.57], [1.607, 8.91, 12.097], [11.191, 6.603, 16.253]]}, "run_times": ["melt and quench of 2 cells with the learned potential PET-MAD, 64 runs (160 atoms): 2,066 to 4,854 s each on 4 vCPUs (AMD EPYC, Intel Xeon).", "r²SCAN relaxation, 127 runs (160 atoms): 124 to 1,353 s each on 16 vCPUs (AMD EPYC, Intel Xeon).", "HSE06 single point, 4 runs (160 atoms): 469 to 1,361 s each on 16 vCPUs (AMD EPYC, Intel Xeon)."]}